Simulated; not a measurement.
{"material": "amorphous Sb₂₄Ge₁₆Se₆₀", "family": "chalcogenide glasses", "design": {"Ge": 16, "As": 0, "Sb": 24, "Si": 0, "Ga": 0, "chalcogens": {"Se": 100}}, "nominal_atomic_percent": {"Sb": 24, "Ge": 16, "Se": 60.0}, "method": "A learned potential (a NEP fitted to r²SCAN-D3) cooled 16 melts of about 400 atoms from 1400 K at 0.5 K/ps in LAMMPS. The melts were cooled under 0.1 GPa, which was then released. The densities and neighbours are the potential's, at 300 K, over the 16 that stayed amorphous. The mean coordination counts an atom's neighbours, which lie within 1.18 times the sum of the covalent radii. The neighbours are counted in the same way. The rest are means over small cells, which the potential quenched faster. r²SCAN-D3 in the DFT code relaxed the atoms without spin, in a cell whose volume the potential had set, and HSE06 was run on the result. A gap lies between a cell's highest filled and lowest empty levels at Γ. The gap without tail states leaves about four orbitals per hundred atoms out of each band. The formation energy is from the elements' crystals, with no correction. The quench is many orders of magnitude faster than any real melt's, and the glass has no hydrogen or pores, so a deposited film may be denser or lighter. This composition may crystallise or unmix when it is really melted. In tests r²SCAN-D3 lowered the potential's resting cells by 20 to 75 meV/atom, so the potential's structures are approximate.", "check_against_measurements": {"summary": "This method's density was compared with 44 bulk chalcogenide glasses. It was 5% low on average and 12% low at worst, and a change between any two was off by 4.4% (root mean square). Between like glasses of one series it did no better than keeping the volume of an atom constant. The error follows the composition, for a reason that is unchecked. Ge–As–Se glasses with at most 25% Ge and at least 60% Se were 6 to 10% too light and GeS₂ 12%, while selenides with 33 to 40% Ge were within 2%, glasses with Ga within about 3%, and tellurides 0 to 5% too light. The number density is the same quantity over the known mean mass, so it has the same errors. No deposited film was compared, and nor was any gap, formation energy or coordination number.", "properties": {"density": {"bar": "met", "least_change_taken_as_resolved": "13%"}, "number density": {"bar": "met", "least_change_taken_as_resolved": "13%"}}}, "density_g_per_cm3": {"mean": 4.751, "standard_error": 0.009}, "atoms_per_nm3": {"mean": 32.426, "standard_error": 0.064}, "mean_coordination": {"mean": 2.674, "standard_error": 0.004}, "formation_energy_ev_per_atom": {"mean": -0.185, "standard_error": 0.005}, "r2scan_gap_ev": {"mean": 1.035, "standard_error": 0.139}, "r2scan_gap_without_tail_states_ev": {"mean": 1.613, "standard_error": 0.059}, "hse06_gap_ev": {"mean": 1.384, "standard_error": 0.161}, "hse06_gap_without_tail_states_ev": {"mean": 2.041, "standard_error": 0.062}, "each_glass_density_g_per_cm3": [4.729, 4.766, 4.735, 4.74, 4.771, 4.789, 4.826, 4.722, 4.778, 4.761, 4.741, 4.7, 4.673, 4.78, 4.722, 4.776], "neighbours": {"Ge": {"Ge": {"number": 0.041, "distance_angstrom": 2.542}, "Sb": {"number": 0.055, "distance_angstrom": 2.732}, "Se": {"number": 3.77, "distance_angstrom": 2.414}}, "Sb": {"Ge": {"number": 0.036, "distance_angstrom": 2.732}, "Sb": {"number": 0.143, "distance_angstrom": 2.974}, "Se": {"number": 2.936, "distance_angstrom": 2.673}}, "Se": {"Ge": {"number": 1.005, "distance_angstrom": 2.414}, "Sb": {"number": 1.174, "distance_angstrom": 2.673}}}, "small_cells": {"asked": 6, "relaxed": 6, "with_hse06": 6, "whose_relaxation_ended_early": 0, "with_crystalline_order": 0}, "run_times": ["a learned potential's quench at 0.5 K/ps in LAMMPS, 4 melts to a run, 4 runs (400 atoms): 6,350 to 7,367 s each on 4 vCPUs (AMD EPYC).", "a learned potential's quench of 6 small cells in LAMMPS (82 atoms): 264 s on 4 vCPUs (AMD EPYC).", "r²SCAN-D3 relaxation, 6 runs (78 to 83 atoms): 270 to 661 s each on 16 vCPUs (AMD EPYC).", "r²SCAN-D3 single point, 6 runs (78 to 83 atoms): 14 to 33 s each on 16 vCPUs (AMD EPYC, Intel Xeon).", "HSE06 single point, 6 runs (78 to 83 atoms): 27 to 56 s each on 16 vCPUs (AMD EPYC, Intel Xeon)."]}